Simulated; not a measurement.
{"formula": "Hf2Ga5", "space_group": "P4/mbm", "property": "electric field gradients and quadrupole couplings", "method": {"name": "r²SCAN", "program": "dft", "known_error": "In our tests on 74 crystals, 83 quadrupole couplings of various elements lay typically 10% from the measured ones, and within 25% four times in five, though small ones can be far off."}, "notes": ["The gradients are for atoms at rest. Vzz is the tensor's principal value of largest size. A coupling is the size of eQVzz/h, for the isotope's tabulated quadrupole moment Q (Stone, IAEA, INDC(NDS)-0833, 2021). A site's number counts its element's sites in the structure's order.", "Spin–orbit coupling is left out, which can move the gradients at and beside Hf. In our tests it moved some heavy elements' by next to nothing, and Bi's in Bi₂Se₃ by over half."], "caution": "Some of these results are doubtful; see the notes after them.", "structure": {"cell": {"a": 9.328, "c": 2.946}, "sites": [["Hf", "4g", 0.1823, 0.6823, 0], ["Ga", "2c", 0, 0.5, 0.5], ["Ga", "8j", 0.0574, 0.2046, 0.5]], "relaxed_in": "r²SCAN", "starting_structure": "a guess, made by putting other elements into another crystal's structure, and relaxing or resizing it with learned potentials"}, "values": {"sites": {"Hf": {"Vzz_1e21_V_per_m2": -14.9, "asymmetry": 0.1, "isotope": "177Hf", "quadrupole_coupling_size_MHz": 1216, "highest_NQR_line_MHz": 260}, "Ga1": {"Vzz_1e21_V_per_m2": 10.6, "asymmetry": 0.9, "Vzz_axis": "at right angles to c", "isotope": "69Ga", "quadrupole_coupling_size_MHz": 43.6, "highest_NQR_line_MHz": 24.6}, "Ga2": {"Vzz_1e21_V_per_m2": -9.6, "asymmetry": 0.88, "Vzz_axis": "at right angles to c", "isotope": "69Ga", "quadrupole_coupling_size_MHz": 39.7, "highest_NQR_line_MHz": 22.2}}}, "ground_state": {"method": "r²SCAN", "program": "dft", "energy_above_hull_meV_per_atom": 113, "magnetic_order": "none"}, "notes_on_the_results": {"notes": ["By Löwdin's projections, Ga1's p orbital along the axis of Vzz holds 0.54 electrons, and the two across it 0.77 each on average; Ga2's p orbital along the axis of Vzz holds 0.84 electrons, and the two across it 0.63 each on average. These counts move charge from anions to cations, so they compare only between sites with like neighbours, and to about 0.03 electron. In our tests such counts followed large changes of a gradient, but not always those of about 10%.", "At Hf, a coarser mesh of k-points may change the gradient by up to a quarter, or by 0.04 × 10²¹ V/m² where it is small.", "Where the asymmetry is near 1, Vzz's sign and axis say little."]}, "run_times": {"this_property": ["r²SCAN single point with electric field gradients (14 atoms, 700 k-points): 11 s on 16 vCPUs (AMD EPYC).", "r²SCAN single point with electric field gradients (14 atoms, 352 k-points): 89 s on 4 vCPUs (Intel Xeon).", "r²SCAN single point (14 atoms, 352 k-points, spin-polarised): 83 s on 16 vCPUs (Intel Xeon).", "Together these used 31 vCPU-minutes."]}}